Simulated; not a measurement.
{"series": "The B step (close-packed, with a triangular microfacet) between (111) terraces, on the (221) faces of fluorite crystals", "what_changes": "the crystal", "about": "These values are gathered from the members' own records, and the series may have further members that aren't given here. A pair of members is compared in the methods that have both. The methods disagree on it if two put it in opposite orders, each by more than any stated margin, and it's otherwise too close to tell if one is within that margin. Signs are counted likewise. A percentage is null where the mean size is within the margin. Agreement between methods doesn't show that they're right.", "quantities": [{"quantity": "the step's energy, in meV/Å, with its lowest ending and the chemical potentials midway", "methods_and_checks": ["Single points in VASP on PBEsol's structures, each stretched to the method's own bulk lattice, at 0 K and with no reconstruction. The slabs are about 18 Å thick, with 0.3 eV of smearing. The method missed our check against 13 measured step energies: r²SCAN+rVV10 was within 20% on Cu, Ag, Pt and Pb, but far off on TiN(111) and Nb(110). Its dipoles were 28% and 76% under two measured ones."], "members": [{"member": "CoSi₂", "note": "Of the first ending: The thinner slab moves PBEsol's dipole of 0.135 debye by 0.045, so the dipoles are only rough.", "r²SCAN+rVV10": 179.7, "PBEsol": 172.6, "RPBE": 136.0, "LDA": 183.9}, {"member": "NiSi₂", "r²SCAN+rVV10": 93.5, "PBEsol": 97.4, "RPBE": 71.0, "LDA": 102.8}], "agreement": {"margin": 3.0, "all methods": {"on_each_member's_sign": {"agree": 2, "disagree": 0}, "on_each_pair's_order": {"agree": 1, "disagree": 0}}, "PBEsol against r²SCAN+rVV10": {"on_each_member's_sign": {"agree": 2, "disagree": 0}, "on_each_pair's_order": {"agree": 1, "disagree": 0}, "mean_difference": -1.6, "mean_absolute_difference_as_percent_of_the_mean_size": 4.0, "mean_absolute_difference_in_changes_between_members_as_percent_of_their_mean_size": 12.8}, "RPBE against r²SCAN+rVV10": {"on_each_member's_sign": {"agree": 2, "disagree": 0}, "on_each_pair's_order": {"agree": 1, "disagree": 0}, "mean_difference": -33.1, "mean_absolute_difference_as_percent_of_the_mean_size": 24.2, "mean_absolute_difference_in_changes_between_members_as_percent_of_their_mean_size": 24.6}, "LDA against r²SCAN+rVV10": {"on_each_member's_sign": {"agree": 2, "disagree": 0}, "on_each_pair's_order": {"agree": 1, "disagree": 0}, "mean_difference": 6.75, "mean_absolute_difference_as_percent_of_the_mean_size": 4.9, "mean_absolute_difference_in_changes_between_members_as_percent_of_their_mean_size": 5.9}}}, {"quantity": "the step's dipole, in debye for each period, with its lowest ending and the chemical potentials midway", "methods_and_checks": ["Single points in VASP on PBEsol's structures, each stretched to the method's own bulk lattice, at 0 K and with no reconstruction. The slabs are about 18 Å thick, with 0.3 eV of smearing. The method missed our check against 13 measured step energies: r²SCAN+rVV10 was within 20% on Cu, Ag, Pt and Pb, but far off on TiN(111) and Nb(110). Its dipoles were 28% and 76% under two measured ones."], "members": [{"member": "CoSi₂", "note": "Of the first ending: The thinner slab moves PBEsol's dipole of 0.135 debye by 0.045, so the dipoles are only rough.", "r²SCAN+rVV10": 0.185, "PBEsol": 0.135, "RPBE": 0.154, "LDA": 0.116}, {"member": "NiSi₂", "r²SCAN+rVV10": -0.139, "PBEsol": -0.152, "RPBE": -0.118, "LDA": -0.167}], "agreement": {"margin": 0.02, "all methods": {"on_each_member's_sign": {"agree": 2, "disagree": 0}, "on_each_pair's_order": {"agree": 1, "disagree": 0}}, "PBEsol against r²SCAN+rVV10": {"on_each_member's_sign": {"agree": 2, "disagree": 0}, "on_each_pair's_order": {"agree": 1, "disagree": 0}, "mean_difference": -0.0315, "mean_absolute_difference_as_percent_of_the_mean_size": 19.4, "mean_absolute_difference_in_changes_between_members_as_percent_of_their_mean_size": 11.4}, "RPBE against r²SCAN+rVV10": {"on_each_member's_sign": {"agree": 2, "disagree": 0}, "on_each_pair's_order": {"agree": 1, "disagree": 0}, "mean_difference": -0.005, "mean_absolute_difference_as_percent_of_the_mean_size": 16.0, "mean_absolute_difference_in_changes_between_members_as_percent_of_their_mean_size": 16.0}, "LDA against r²SCAN+rVV10": {"on_each_member's_sign": {"agree": 2, "disagree": 0}, "on_each_pair's_order": {"agree": 1, "disagree": 0}, "mean_difference": -0.0485, "mean_absolute_difference_as_percent_of_the_mean_size": 29.9, "mean_absolute_difference_in_changes_between_members_as_percent_of_their_mean_size": 12.7}}}]}